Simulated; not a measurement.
{"formula": "Hf3PdC", "space_group": "Cmcm", "property": "Bader charges", "method": {"name": "r²SCAN, with Bader's analysis of the density", "program": "our DFT code", "known_error": "In our tests on over 100 crystals, our DFT code's and VASP's mean charges of an element differed by 0.01 e in the median, and by about 0.3 e at most, in perchlorates, where our DFT code's match a calculation with all the electrons."}, "notes": ["Sites are numbered by element in the order of the structure's list, and are given only where an element's atoms differ by 0.05 e or more.", "A Bader charge is not an oxidation state: in a salt it's usually smaller, and in an alloy it also counts how the atoms share the space.", "Our own script averages the atoms' charges, and gives any maximum of the density on a bond between two like atoms of a non-metal or metalloid to those atoms.", "Electrons between the atoms, as in an electride, count as an atom's unless the density has a maximum there.", "The values leave out spin–orbit coupling."], "values": {"mean_charges_e": {"Hf": 1.47, "Pd": -2.09, "C": -2.31}, "charges_of_unlike_sites_e": {"Hf1": 1.32, "Hf2": 1.54}, "mean_basin_volumes_Å3": {"Hf": 15.0, "Pd": 25.7, "C": 14.3}}, "structure": {"cell": {"a": 3.295, "b": 11.613, "c": 8.883}, "sites": [["Hf", "4c", 0, 0.0559, 0.25], ["Hf", "8f", 0, 0.3732, 0.0589], ["Pd", "4c", 0, 0.7482, 0.25], ["C", "4a", 0, 0, 0]], "relaxed_in": "r²SCAN", "starting_structure": "a calculated one from the Open Quantum Materials Database"}, "ground_state": {"method": "r²SCAN", "program": "our DFT code", "energy_above_hull_meV_per_atom": 0, "magnetic_order": "none"}, "run_times": {"this_property": ["Our DFT code, r²SCAN single point with Bader charges (10 atoms, 600 k-points): 60 s on 4 vCPUs (AMD EPYC)."]}}